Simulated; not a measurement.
{"formula": "PdSi3P4", "space_group": "I-42m", "property": "effective masses", "method": {"name": "r²SCAN without spin–orbit coupling or phonons, as the bare bands' conductivity masses, averaged over each edge's carriers at 300 K", "program": "The DFT code and BoltzTraP2 26.3.1"}, "notes": ["A carrier's mass is the harmonic mean over directions.", "The distance to the next band is the least at one k-point, among the states within 0.1 eV of the edge.", "Spin–orbit coupling splits a degenerate valence top, and can make the holes' density-of-states mass lighter.", "Coordinates of k are in the reciprocal axes of the conventional cell."], "caution": "Some of these results are doubtful; see the notes after them.", "values": {"electron_mass_mₑ": 0.45, "electron_masses_by_direction_mₑ": {"in the ab plane": 0.32, "along c": 2.1}, "electron_density_of_states_mass_mₑ": 0.6, "effective_density_of_conduction_states_at_300_K_per_cm3": 1.2e+19, "conduction_bottom_at": "zone-boundary point k = (0, 0, 1)", "distance_to_the_next_conduction_band_eV": 0.34, "hole_mass_mₑ": 0.52, "hole_masses_by_direction_mₑ": {"in the ab plane": 0.42, "along c": 0.99}, "hole_density_of_states_mass_mₑ": 3.5, "effective_density_of_valence_states_at_300_K_per_cm3": 1.7e+20, "valence_top_at": "Γ", "distance_to_the_next_valence_band_eV": 0.0}, "structure": {"cell": {"a": 5.265, "c": 10.539}, "sites": [["Pd", "2a", 0, 0, 0], ["Si", "2b", 0, 0, 0.5], ["Si", "4d", 0, 0.5, 0.25], ["P", "8i", 0.2454, 0.2454, 0.3759]], "relaxed_in": "r²SCAN", "starting_structure": "a calculated one from the Alexandria database"}, "ground_state": {"method": "r²SCAN", "program": "dft", "energy_above_hull_meV_per_atom": 39, "magnetic_order": "none"}, "notes_on_the_results": {"notes": ["Two bands meet at the valence top, to within 5 meV.", "The gap of these bands, 0.46 eV, is well under HSE06's with spin–orbit coupling, 0.91, so their edges may be other states than the real ones, or have other shapes.", "The remaining notes are on the crystal's structure and ground state.", "In r²SCAN, a gap as narrow as this crystal's is often half the real one, or less."], "on_the_method": {"known_error": "These bands' gap is far from HSE06's, which our tests don't cover, and a light band's mass can then be off by a factor of two or more."}}, "run_times": {"this_property": ["r²SCAN single point with band energies, 2 runs (8 atoms, 147 k-points): 6 s (bands at 1 k-point) and 11 s (bands at 46 k-points) on 4 vCPUs (AMD EPYC).", "r²SCAN single point with band energies, 5 runs (8 atoms, 147 k-points): from 9 s (bands at 320 k-points) to 12 s (bands at 249 k-points) on 16 vCPUs (AMD EPYC), summing to 54 s.", "BoltzTraP2, band interpolation and Boltzmann transport (8 atoms, 5 bands, 749 irreducible k-points): 31 s on 4 vCPUs (AMD EPYC).", "Together these used 18 vCPU-minutes."]}}